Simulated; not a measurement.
{"formula": "NiSbS", "space_group": "P2_13", "property": "vacancy", "of": {"defect": "S vacancy", "charge": 0}, "method": {"name": "r²SCAN supercell, relaxed in a fixed cell", "program": "dft", "known_error": "In 25 pure metals the vacancy's energy was 0.3 eV from the measured one on average and up to 1.1 eV off; no alloy or metallic compound was checked, and of magnetic compounds only two oxides, whose O vacancies were 0.3 and 0.9 eV too high."}, "notes": ["It is in a supercell of 48 atoms that repeats every 10.3 Å.", "In the compound the chemical potential of S is at most its element's, and wherever it is lower, the vacancy costs less by as much.", "The values leave out spin–orbit coupling."], "structure": {"cell": {"a": 5.933}, "sites": [["Ni", "4a", 0.2669, 0.2669, 0.2669], ["Sb", "4a", 0.6227, 0.6227, 0.6227], ["S", "4a", 0.869, 0.869, 0.869]], "relaxed_in": "r²SCAN", "starting_structure": "a measured one from the Crystallography Open Database"}, "values": {"formation_energy_with_its_atom_put_in_its_element_eV": 1.86, "the_same_with_no_atom_moved_eV": 2.47, "element_as": "orthorhombic S₈ (space group Fddd)", "change_of_net_moment_muB": 0.0}, "ground_state": {"method": "r²SCAN", "program": "dft", "energy_above_hull_meV_per_atom": 0, "magnetic_order": "none"}, "notes_on_the_results": {"notes": ["Relaxing moves the nearest atoms: 3 Ni by 0.17 Å outwards; 1 Sb by 0.48 Å inwards.", "A learned potential (PET-OMat) gave DFT its first guess, and found no other low minimum by pushing the atoms around this vacancy. From the undistorted crystal, DFT reached the same energy."]}, "run_times": {"this_property": ["The learned potential PET-OMat, relaxations of a supercell with a vacancy (47 atoms, 1 defect position): 32 s on 16 vCPUs (AMD EPYC).", "r²SCAN relaxation in a fixed cell, 3 runs (3×3×3 k-mesh): from 25 s (47 atoms, 4 steps) to 32 s (48 atoms, 4 steps) on 16 vCPUs (AMD EPYC), summing to 85 s.", "r²SCAN single point, 6 runs (47 atoms): from 19 s (3×3×3 k-mesh) to 81 s (6×6×6 k-mesh) on 16 vCPUs (AMD EPYC), summing to 6.1 min.", "r²SCAN single point, 2 runs (12 atoms): 10 s (108 k-points) and 24 s (864 k-points) on 4 vCPUs (AMD EPYC).", "Together these used 2.2 vCPU-hours.", "Its runs, timed or not, include those on the perfect crystal, but not any shared ones behind its element's energy."]}}